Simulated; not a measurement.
{"formula": "KAuS", "space_group": "Cmcm", "property": "dielectric response", "method": {"name": "r²SCAN perturbation theory for the field, and r²SCAN+rVV10 finite displacements for the vibrations, at 0 K", "program": "dft", "known_error": "In our tests against measurements, in r²SCAN, electronic permittivities under 5, in transition metals' compounds, were typically 10% off (4 crystals), and static ones under 20 were 4% off (85, mostly measured at room temperature)."}, "notes": ["The indices and the reflectance, at normal incidence, hold well below the gap and above the vibrations, and the polarisability is by Clausius and Mossotti's relation. A single permittivity is a mean over directions, and the single index and the reflectance follow from the mean electronic permittivity. The principal indices are listed lowest first, and the birefringence is their spread.", "Tensors have x along a and y in the plane of a and b, and a Born tensor is that of the atom at its site's listed position, with a row for each direction of the field.", "The listed frequencies are harmonic, at Γ and transverse, with each degenerate set given once. Stability away from Γ wasn't calculated.", "The values leave out spin–orbit coupling.", "The remaining notes are on the crystal's structure and ground state.", "The gap in r²SCAN+rVV10 is typically 20 to 30% too narrow, by our tests.", "With spin–orbit coupling a gap in r²SCAN+rVV10 is usually too narrow, so it needn't be nearer the real one than the gap without."], "caution": "The crystal's structure or ground state is in some doubt; see the notes after the results.", "values": {"static_permittivity": 8.21, "electronic_permittivity": 4.55, "ionic_permittivity": 3.66, "refractive_index": 2.13, "principal_refractive_indices": [1.871, 2.092, 2.402], "birefringence": 0.53, "reflectance_below_the_gap": 0.131, "electronic_polarisability_Å3_per_formula_unit": 10.2, "static_permittivity_tensor": [[5.23, 0, 0], [0, 6.97, 0], [0, 0, 12.4]], "electronic_permittivity_tensor": [[3.5, 0, 0], [0, 4.38, 0], [0, 0, 5.77]], "born_charges_e": [{"site": "K", "mean": 1.25, "tensor": [[1.3, 0, 0], [0, 1.3, 0], [0, 0, 1.17]]}, {"site": "Au", "mean": 0.17, "tensor": [[-0.51, 0, 0], [0, 0.35, -0.59], [0, -1.11, 0.66]]}, {"site": "S", "mean": -1.42, "tensor": [[-0.79, 0, 0], [0, -1.65, 0], [0, 0, -1.82]]}], "infrared_active_frequencies_cm-1": [58, 82, 84, 100, 122, 194, 316, 330], "permittivity_that_each_adds": [1.56, 0.44, 0.08, 0.31, 0.63, 0.27, 0.22, 0.16], "other_optical_frequencies_cm-1": [52, 54, 108, 122, 173, 318, 331], "highest_polar_longitudinal_frequency_cm-1": 349}, "structure": {"cell": {"a": 6.237, "b": 7.841, "c": 6.446}, "sites": [["K", "4c", 0, 0.3723, 0.25], ["Au", "4a", 0, 0, 0], ["S", "4c", 0, 0.7872, 0.25]], "relaxed_in": "r²SCAN+rVV10", "starting_structure": "a measured one from the Crystallography Open Database"}, "ground_state": {"method": "r²SCAN+rVV10", "program": "dft", "energy_above_hull_meV_per_atom": 0, "magnetic_order": "none"}, "notes_on_the_results": {"notes": ["Of the 3.66 that the ions add to the mean permittivity, 1.56 comes from the vibration at 58 cm⁻¹ (kinetic energy 47% Au and 44% K), 0.63 from that at 122 cm⁻¹ (85% K and 14% Au) and 0.44 from that at 82 cm⁻¹ (58% Au and 41% K). The polar vibrations' mean frequency, weighted by what each adds and taken over inverse squares, is 77 cm⁻¹.", "The lowest optical vibration's kinetic energy is 50% K and 50% S, and the highest one's 100% S.", "The structure's symmetry forbids piezoelectricity.", "The remaining notes are on the crystal's structure and ground state.", "Only estimates put some other structures of this formula higher, so one may still be lower. They rest partly on a stored DFT result in the DFT code's r²SCAN, shifted by a fit to the scale of the DFT code's r²SCAN+rVV10, and partly on a structure that a learned potential relaxed, and DFT didn't."]}, "run_times": {"this_property": ["r²SCAN+rVV10 finite-difference Γ-point phonons with their ground state (6 atoms, 108 k-points): 25 s on 16 vCPUs (AMD EPYC).", "r²SCAN DFPT permittivity and Born charges with their ground state (6 atoms, 108 k-points, further k-points of its own for the field's response): 11 s on 16 vCPUs (AMD EPYC).", "Together these used 9.6 vCPU-minutes."]}}